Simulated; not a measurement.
{"formula": "YPtCuGe2", "space_group": "I-4m2", "property": "relaxed structure and formation energy", "method": {"name": "r²SCAN", "program": "dft", "known_error": "On alloys and other crystals with few anions or none in our tests, it missed measured formation enthalpies by 0.05 eV per atom and volumes by 1.5% on average. Its competing phases and elements may have used any of our builds. Put on one zero, their energies agreed within 0.13 meV per atom in nine of ten, but about one magnetic run in fifty ended in another state."}, "notes": ["A learned potential took the relaxation's first steps, and DFT finished it. No distortion of lower symmetry was looked for, except any that an order of spins or orbitals brings, so the crystal may be unstable against one.", "The values with spin–orbit coupling rest on a further run, with no atom moved. All the others leave it out.", "The hull is built from a list of measured and predicted phases of these elements, in the same method. Most of those were relaxed by a learned potential and then loosely by DFT, which in a few left the potential's cell as it was.", "In our tests the cohesive energies of 22 transition metals missed by 0.4 eV per atom on average, and a compound carries its elements' errors in proportion.", "The states at the Fermi level are averaged over about 0.1 eV.", "The formation energy is relative to hcp Y (ferromagnetic in r²SCAN, unlike the real metal; the moments lower that metal by about 40 meV per Y atom), fcc Pt, fcc Cu and diamond Ge.", "Our list of phases has no other structure of this formula, so none was compared."], "values": {"formation_energy_eV_per_atom": -0.732, "energy_above_hull_meV_per_atom": 18, "cohesive_energy_eV_per_atom": 5.02, "band_gap_eV": 0.0, "states_at_fermi_level_per_eV_per_atom": 0.33, "unenhanced_sommerfeld_coefficient_mJ_per_K2_per_mol_of_atoms": 0.78, "density_g_per_cm3": 9.33, "volume_Å3_per_atom": 17.54, "magnetic_order": "none", "formation_energy_with_spin_orbit_eV_per_atom": -0.723, "band_gap_with_spin_orbit_eV": 0.0, "states_at_fermi_level_with_spin_orbit_per_eV_per_atom": 0.33, "dimensions_of_bonding": 3, "is_polar": false, "nearest_neighbours_Å": {"Ge–Ge": 2.43, "Cu–Ge": 2.47, "Pt–Ge": 2.47, "Y–Ge": 3.16}, "neighbours": {"Y": "8 Ge at 3.16 Å, 4 Pt at 3.30 Å and 4 Cu at 3.30 Å", "Pt": "4 Ge at 2.47 Å, 4 Cu at 2.92 Å and 4 Y at 3.30 Å", "Cu": "4 Ge at 2.47 Å, 4 Pt at 2.92 Å and 4 Y at 3.30 Å", "Ge": "1 Ge at 2.43 Å, 2 Pt at 2.47 Å, 2 Cu at 2.47 Å and 4 Y at 3.16 Å"}, "lowest_mixture_of_other_formulas": [{"formula": "Y2Pt3CuGe4", "space_group": "P-4m2", "share_of_atoms": 0.667, "formation_energy_eV_per_atom": -0.85, "structure_is_from": "Alexandria"}, {"formula": "YCu2Ge2", "space_group": "I4/mmm", "share_of_atoms": 0.333, "formation_energy_eV_per_atom": -0.552, "structure_is_from": "the Materials Project"}], "energy_above_that_mixture_meV_per_atom": 18}, "structure": {"cell": {"a": 4.125, "c": 10.308}, "sites": [["Y", "2a", 0, 0, 0], ["Pt", "2c", 0, 0.5, 0.25], ["Cu", "2d", 0, 0.5, 0.75], ["Ge", "4e", 0, 0, 0.3819]], "relaxed_in": "r²SCAN", "before_relaxation": {"source": "a calculated one from the Alexandria database", "space_group": "I-4m2", "cell": {"a": 4.141, "c": 10.472}, "sites": [["Y", "2a", 0, 0, 0], ["Pt", "2c", 0, 0.5, 0.25], ["Cu", "2d", 0, 0.5, 0.75], ["Ge", "4e", 0, 0, 0.383]]}}, "notes_on_the_results": {"notes": ["No lower state came from starting with parallel or opposed spins."]}, "run_times": {"relaxation_and_ground_state": ["The learned potential PET-MAD, first guess at the structure, which DFT may not use (5 atoms): 13 s on 4 vCPUs (AMD EPYC).", "r²SCAN single point, 10 runs: from 7 s (5 atoms, 400 k-points, light settings) to 28 s (10 atoms, 200 k-points, spin-polarised, light settings) on 4 vCPUs (AMD EPYC), summing to 2.2 min.", "r²SCAN single point (10 atoms, 288 k-points, spin-polarised, light settings): 17 s on 16 vCPUs (AMD EPYC).", "r²SCAN relaxation (5 atoms, 512 k-points, 4 steps): 16 s on 4 vCPUs (AMD EPYC).", "r²SCAN single point with band energies (5 atoms, 512 k-points, bands at 210 k-points): 18 s on 4 vCPUs (AMD EPYC).", "r²SCAN single point with density of states (5 atoms, 243 k-points, 1,944-point k-mesh for the density of states): 14 s on 4 vCPUs (AMD EPYC).", "r²SCAN+SOC single point with density of states (5 atoms, 243 k-points, 1,944-point k-mesh for the density of states): 14 s on 16 vCPUs (AMD EPYC).", "Together these used 21 vCPU-minutes."]}}